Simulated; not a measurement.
{"formula": "MgGeO3", "space_group": "C2/c", "property": "electronic permittivity and Born charges", "method": {"name": "HSE06 perturbation theory, with the ions held, on the structure from r²SCAN", "program": "dft", "known_error": "In our tests of HSE06 on 19 crystals without moments, the electronic permittivity was typically 2% from the measured one, and at worst 35% too low."}, "notes": ["The indices and the reflectance, at normal incidence, hold well below the gap and above the vibrations, and the polarisability is by Clausius and Mossotti's relation. A single permittivity is a mean over directions, and the single index and the reflectance follow from the mean electronic permittivity. The principal indices are listed lowest first, and the birefringence is their spread.", "Tensors have x along a and y in the plane of a and b, and a Born tensor is that of the atom at its site's listed position, with a row for each direction of the field. An element's sites are numbered in the structure's order.", "The structure's stability wasn't tested in HSE06.", "The remaining notes are on the crystal's structure and ground state.", "The gap in r²SCAN is typically 20 to 30% too narrow, by our tests."], "values": {"electronic_permittivity": 3.07, "refractive_index": 1.75, "principal_refractive_indices": [1.74, 1.743, 1.773], "birefringence": 0.033, "reflectance_below_the_gap": 0.075, "electronic_polarisability_Å3_per_formula_unit": 5.3, "electronic_permittivity_tensor": [[3.04, 0, 0.03], [0, 3.03, 0], [0.03, 0, 3.14]], "born_charges_e": [{"site": "Mg1", "mean": 2.22, "tensor": [[2.29, 0, 0.12], [0, 2.34, 0], [0.17, 0, 2.04]]}, {"site": "Mg2", "mean": 2.24, "tensor": [[2.37, 0, -0.04], [0, 2.12, 0], [0.01, 0, 2.23]]}, {"site": "Ge", "mean": 3.21, "tensor": [[3.01, 0.18, 0], [-0.24, 3.09, 0.14], [-0.03, -0.28, 3.53]]}, {"site": "O1", "mean": -1.84, "tensor": [[-2.23, -0.04, -0.19], [0.14, -1.66, 0.03], [-0.2, 0.05, -1.63]]}, {"site": "O2", "mean": -1.73, "tensor": [[-1.6, -0.29, -0.17], [-0.25, -1.86, -0.25], [-0.18, -0.1, -1.73]]}, {"site": "O3", "mean": -1.87, "tensor": [[-1.51, -0.09, 0.32], [-0.08, -1.8, -0.49], [0.32, -0.55, -2.3]]}]}, "measured": ["Measured on MgGeO3 (phase not stated): refractive index 1.741 (at 589 nm, least principal value).", "Measured on MgGeO3 (phase not stated): refractive index 1.755 (at 589 nm, middle principal value)."], "structure": {"cell": {"a": 9.603, "b": 8.932, "c": 5.162, "beta": 100.84}, "sites": [["Mg", "4e", 0, 0.0925, 0.25], ["Mg", "4e", 0, 0.7304, 0.25], ["Ge", "8f", 0.1997, 0.4052, 0.29], ["O", "8f", 0.116, 0.0904, 0.6309], ["O", "8f", 0.1172, 0.2566, 0.1182], ["O", "8f", 0.1389, 0.4302, 0.5982]], "relaxed_in": "r²SCAN", "starting_structure": "a measured one from the Crystallography Open Database"}, "ground_state": {"method": "r²SCAN", "program": "dft", "energy_above_hull_meV_per_atom": 0, "magnetic_order": "none"}, "notes_on_the_results": {"notes": ["The field's k-mesh was a little too coarse. So the response is corrected by two thirds of the change that r²SCAN shows from that mesh to a converged one, since HSE06's electronic permittivity changed by about that share in our tests. Uncorrected, its mean is 3.05."]}, "run_times": {"this_property": ["HSE06 single point (20 atoms, 12 k-points): 71 s on 16 vCPUs (Intel Xeon).", "HSE06 DFPT permittivity and Born charges with their ground state (20 atoms, 12 k-points): 4.5 min on 16 vCPUs (Intel Xeon).", "r²SCAN DFPT permittivity and Born charges with their ground state, 2 runs (20 atoms): 19 s (12 k-points) and 1.8 min (48 k-points, 96-point k-mesh for the field's response in a reduced basis) on 16 vCPUs.", "Together these used 2.1 vCPU-hours."]}}